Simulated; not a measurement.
{"formula": "YFe2", "space_group": "Fd-3m", "property": "relaxed structure and ground state", "method": {"name": "RPBE", "program": "dft", "in_general": "The crystal is relaxed with density functional theory in a plane-wave PAW code, using RPBE, a GGA functional, with spin. DFT starts from a learned potential's guess (PET-MAD or PET-OMat) where that lies near the starting structure, and from the starting structure too where the guess goes far. A few collinear magnetic orders are tried wherever a moment survives, and the relaxation keeps the starting symmetry unless such an order lowers it. All this is at 0 K, for perfectly ordered crystals, without zero-point energy, spin–orbit coupling, a Hubbard U or long-range dispersion forces."}, "structure": {"origin_choice": 2, "cell": {"a": 7.383}, "sites": [["Y", "8a", 0.125, 0.125, 0.125], ["Fe", "16d", 0.5, 0.5, 0.5]], "relaxed_in": "RPBE", "starting_structure": "a calculated one from the Materials Project", "before_relaxation": {"space_group": "Fd-3m", "origin_choice": 2, "cell": {"a": 7.349}, "sites": [["Y", "8a", 0.125, 0.125, 0.125], ["Fe", "16d", 0.5, 0.5, 0.5]]}}, "values": {"volume_Å3_per_atom": 16.77, "density_g_per_cm3": 6.62, "formation_energy_eV_per_atom": -0.058, "band_gap_eV": 0.0, "magnetic_order": "ferromagnetic", "net_spin_moment_μB_per_formula_unit": 3.53, "largest_atomic_spin_moment_μB": 2.22}, "notes_on_the_results": {"notes": ["Relaxed YFe₂: space group Fd-3m, 6 atoms in the primitive cell, 16.77 Å³ per atom, 6.62 g/cm³", "Neighbours: Y has 12 Fe at 3.06 Å and 4 Y at 3.20 Å. Fe has 6 Fe at 2.61 Å and 6 Y at 3.06 Å [icosahedron].", "Formation energy: −0.058 eV per atom, from hcp Y (space group P6_3/mmc) and ferromagnetic bcc Fe (space group Im-3m).", "Magnetism: ferromagnetic, with a net moment of 3.53 μB per formula unit (μ₀M = 0.818 T). The moments within atomic spheres, whose radii are about 0.4 of each atom's shortest bond and so grow with it, are Y −0.40, Fe 2.22 μB. The opposed moments on Y are too small to count in the order's name, and over 0.5 μB they would make it ferrimagnetic.", "This is the lowest state found from 12 collinear starts. On the structure relaxed from parallel spins, rougher runs with fewer k-points give the states these energies in meV per Fe, by the share of Fe–Fe pairs that are opposed: parallel, 0; 1/4 at 2.61 Å and half at 4.52 Å, +94; 1/3 at 2.61 Å and 2/3 at 4.52 Å, +116; 2/3 at 2.61 Å and 2/3 at 4.52 Å (1.8 μB on Fe), +213. With each relaxed and with the full k-points, the best other state lies 80 meV per Fe higher. The list leaves out further states, from +221 up.", "Band gap (RPBE): none, so it is a metal. The density of states at the Fermi level, averaged over about 0.1 eV, is 1.25 per eV per atom. Its spin polarisation is 37%, in favour of the minority spin."]}, "run_times": {"this_calculation": ["RPBE single point, 5 runs (6 atoms, spin-polarised): from 2 s (5×5×5 k-mesh) to 7 s (432 k-points, light settings) on 4 vCPUs, summing to 26 s.", "RPBE relaxation (6 atoms, 432 k-points, spin-polarised, 6 steps): 10 s on 4 vCPUs (AMD EPYC).", "RPBE relaxation, 2 runs (12 atoms, spin-polarised): 20 s (245 k-points, 6 steps) and 30 s (196 k-points, 7 steps) on 16 vCPUs (Intel Xeon).", "RPBE single point, 14 runs: from 4 s (6 atoms, 7×7×7 k-mesh, light settings) to 33 s (12 atoms, 500 k-points, spin-polarised) on 4 vCPUs, summing to 3.8 min.", "RPBE single point with band energies (6 atoms, 1,024 k-points, bands at 96 k-points, spin-polarised): 11 s on 4 vCPUs (AMD EPYC).", "Together these used 32 vCPU-minutes."]}}